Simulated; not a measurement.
{"formula": "Ag2HgSiTeSe3", "space_group": "Cm", "property": "electric field gradients and quadrupole couplings", "method": {"name": "r²SCAN+rVV10", "program": "dft", "known_error": "These runs use's own PAW data, which differ from the ground state's."}, "notes": ["The gradients are for atoms at rest. Vzz is the tensor's principal value of largest size. A coupling is the size of eQVzz/h, for the isotope's tabulated quadrupole moment Q (Stone, IAEA, INDC(NDS)-0833, 2021). A site's number counts its element's sites in the structure's order.", "Spin–orbit coupling is left out, which can move the gradients at and beside Hg and Te. In our tests it moved some heavy elements' by next to nothing, and Bi's in Bi₂Se₃ by over half.", "We haven't compared a gradient at Hg with measurement, so the known error doesn't cover it.", "The remaining notes are on the crystal's structure and ground state.", "The ground state's two gaps alone don't show whether spin–orbit coupling has inverted the bands.", "r²SCAN+rVV10 puts Cu's and Ag's filled d levels too high, so such a compound's gap is typically 0.6 to 1.1 eV too narrow, and can close."], "caution": "Some of these results are doubtful; see the notes after them.", "values": {"sites": {"Ag": {"Vzz_1e21_V_per_m2": -6.0, "asymmetry": 0.57}, "Hg": {"Vzz_1e21_V_per_m2": 22.7, "asymmetry": 0.48, "Vzz_axis": "at 67° to its shortest bond (to Se)", "isotope": "201Hg", "quadrupole_coupling_size_MHz": 212, "highest_NQR_line_MHz": 110}, "Si": {"Vzz_1e21_V_per_m2": 0.75, "asymmetry": 0.72}, "Te": {"Vzz_1e21_V_per_m2": -43.5, "asymmetry": 0.6}, "Se1": {"Vzz_1e21_V_per_m2": 24.2, "asymmetry": 0.83}, "Se2": {"Vzz_1e21_V_per_m2": 22.1, "asymmetry": 0.65}}}, "structure": {"cell": {"a": 8.509, "b": 8.251, "c": 7.282, "beta": 124.3}, "sites": [["Ag", "4b", 0, 0.2202, 0], ["Hg", "2a", 0.4348, 0, 0.4897], ["Si", "2a", 0.9454, 0, 0.4789], ["Te", "2a", 0.3035, 0, 0.7594], ["Se", "2a", 0.828, 0, 0.6915], ["Se", "4b", 0.3619, 0.2784, 0.2511]], "relaxed_in": "r²SCAN+rVV10", "starting_structure": "a calculated one from the Open Quantum Materials Database"}, "ground_state": {"method": "r²SCAN+rVV10", "program": "dft", "energy_above_hull_meV_per_atom": 51, "magnetic_order": "none"}, "notes_on_the_results": {"notes": ["Where the asymmetry is near 1, Vzz's sign and axis say little.", "The remaining notes are on the crystal's structure and ground state.", "The crystal's relaxation moved far from the starting structure."]}, "run_times": {"this_property": ["r²SCAN+rVV10 single point with electric field gradients (8 atoms, 180 k-points): 27 s on 4 vCPUs (Intel Xeon)."]}}